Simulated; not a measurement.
{"material": "amorphous SiO₂/largely crystalline HfO₂ with an oxide layer of 75% Ag and 25% Sr", "family": "dipole layers between amorphous silica and largely crystalline hafnia", "design": {"dopant": "Ag", "codopant": "Sr", "share": 25}, "added_cations_1e14_per_cm2": {"Ag": 5.44, "Sr": 1.81}, "method": "Learned potentials made this structure. NEP89 quenched the two films, and PET-MAD relaxed them, and then, with every mass set to 25 u, melted the middle of the stack at 5000 K, held it at 3200 K for 4.5 ps, cooled it to 1400 K in 9 ps and then to 100 K, and relaxed it. r²SCAN at 500 eV (PAW, Γ point, dipole correction) then relaxed it for up to 12 steps, towards 0.12 eV/Å. Atoms tagged 0 stayed where the potentials put them, and those tagged 2 moved as one body. The undoped stacks' and crystalline oxides' values were calculated beforehand in the DFT code, with the same PAW files. A threshold shift is the vacuum step of a blank, which is the same stack with a layer of HfO₂, less this stack's.", "check_against_measurements": "This method missed its check: for six elements, differences between mean shifts were 0.32 V off, where 0.25 was allowed and predicting no change gives 0.44. That supports a large change's direction, and not its size. The other quantities are unchecked. No measured shift was compared for Ag. Measured with Sr alone, in other stacks: the most negative of five caps of unknown dose (Kirsch et al., Applied Physics Letters, 2008), whose shifts were 0.25 to 0.6 V in size (Sivasubramani et al., VLSI Symposium 2007).", "limits": "There is no silicon channel, gate metal or fixed charge, and the layer was put at the interface by hand. The potentials have no explicit long-range electrostatics. PET-MAD's energies favour large dipoles more than r²SCAN's do, so it probably exaggerates differences between layers. The slab's free faces can set its gap. The melt's height is fixed by an assumed volume for each oxide, which the added thickness mostly repeats.", "note": "This is one small glass. Its step scatters from glass to glass by 0.6 to 1.2 V, depending on the layer, so only the mean of many is a prediction. A state's shares are as the DFT code divides it among the atoms, and another division would give other shares.", "zero_of_the_shifts": "The blank only adds HfO₂ to HfO₂, which should shift nothing, yet its vacuum step lies 0.26 ± 0.05 V from that of the stack with no layer, for an unknown cause. So the zero of these shifts is unsure by about that much, and those from the blank were mostly more negative than the measured ones.", "threshold_shift_of_all_cells_V": {"mean": -1.051, "standard_error": 0.075, "cells": 123, "mean_from_the_stack_with_no_layer": -0.787}, "r2SCAN": {"vacuum_step_hafnia_less_silica_eV": -0.993, "slab_gap_eV": 2.599, "highest_filled_state_shares": {"O": 0.43, "Si": 0.01, "Hf": 0.02, "Ag": 0.54, "Sr": 0.0}, "lowest_empty_state_shares": {"O": 0.42, "Si": 0.03, "Hf": 0.05, "Ag": 0.49, "Sr": 0.01}, "threshold_shift_V": -0.848, "largest_force_left_eV_per_angstrom": 0.075, "dopants": {"Ag": {"effective_coordination_number": 2.89, "oxygen_bond_angstrom": 2.281, "share_of_its_oxygens_on_Si": 0.43, "share_of_its_oxygens_on_Hf": 0.64}, "Sr": {"effective_coordination_number": 5.88, "oxygen_bond_angstrom": 2.52, "share_of_its_oxygens_on_Si": 0.36, "share_of_its_oxygens_on_Hf": 0.91}}, "Si_O_Si_bridges": 43, "oxygens_on_one_Si": 10, "O_O_bonds": 0}, "structure_from_the_learned_potentials": {"cell_angstrom": [10.5, 10.5, 29.0], "elements": "O Si O Si O O Si Si O Si O Si O O O O Si O O O O Si Si O O O Si O O O O O Si O O O O Si O O O O Si O O Si Si Si O O O Si O O Si O O O O O O Si Si O O O O O Si Si Si Si O Hf O O Hf O O O Hf Hf O O O Hf O Hf O Hf O O Hf O O O O Hf O O O O O Hf Hf O O Hf Hf O O Hf Hf O Hf O O Hf O O O O O O O O Hf O Hf O Hf O O O O O O Hf O O O Hf Hf Hf Ag Ag Ag Ag Sr O O O Sr O O Ag Ag", "tags": "0011100001111100010101111001100101010111011010111111001101100000000000111122222221121211112122221211111121212222222221211112222111221212111121111111111111111", "positions_angstrom": [[10.264, 2.8, 5.554], [2.263, 7.018, 7.098], [4.408, 5.715, 12.481], [6.897, 0.828, 11.914], [4.092, 7.735, 10.839], [3.798, 2.827, 8.343], [10.419, 5.594, 7.594], [8.931, 3.667, 6.062], [3.517, 6.931, 6.095], [4.965, 7.252, 12.133], [4.155, 0.971, 10.055], [3.523, 2.466, 9.918], [7.686, 4.757, 12.341], [6.17, 9.998, 11.194], [2.628, 7.058, 8.679], [5.298, 7.05, 7.919], [6.586, 6.3, 8.511], [6.447, 7.183, 15.1], [7.691, 7.498, 8.576], [8.858, 6.538, 10.732], [1.378, 5.684, 6.915], [2.012, 4.744, 15.668], [5.312, 8.326, 14.867], [9.233, 2.295, 9.992], [0.334, 0.296, 10.984], [4.754, 1.205, 6.402], [3.985, 2.627, 6.739], [6.55, 1.69, 10.506], [1.083, 5.773, 16.649], [5.816, 10.239, 8.372], [1.142, 0.468, 6.184], [4.735, 8.273, 13.346], [9.658, 3.0, 8.624], [2.072, 1.353, 13.424], [2.437, 2.69, 6.19], [1.152, 3.41, 16.053], [10.167, 6.987, 8.37], [7.447, 5.94, 11.306], [4.126, 3.766, 10.761], [6.338, 1.341, 13.362], [7.506, 3.908, 5.276], [1.513, 8.4, 10.666], [5.662, 0.403, 9.886], [3.308, 9.922, 7.494], [0.042, 2.526, 12.262], [5.055, 7.336, 6.332], [0.512, 9.514, 10.037], [9.053, 7.485, 9.435], [6.535, 5.588, 9.968], [8.514, 0.802, 12.05], [9.497, 8.948, 9.905], [3.261, 4.815, 11.735], [1.452, 8.335, 6.59], [1.031, 9.946, 8.59], [2.631, 7.292, 10.265], [2.097, 2.296, 10.684], [5.306, 8.948, 6.108], [2.31, 5.833, 10.914], [6.561, 7.15, 11.95], [5.923, 6.235, 5.466], [10.247, 4.506, 8.776], [1.723, 9.815, 7.169], [6.281, 4.722, 6.038], [6.855, 5.044, 7.527], [4.933, 3.802, 6.11], [8.547, 2.899, 7.445], [9.44, 5.187, 6.372], [0.447, 2.175, 8.039], [0.943, 2.064, 6.469], [4.836, 10.209, 7.066], [1.724, 2.41, 12.32], [9.774, 1.474, 11.277], [9.637, 7.634, 17.763], [0.546, 9.124, 18.179], [0.65, 6.41, 23.66], [0.645, 8.852, 23.722], [9.4, 2.464, 23.299], [2.396, 6.459, 21.702], [4.146, 6.409, 23.659], [2.397, 1.212, 21.718], [2.396, 7.705, 23.291], [4.124, 4.396, 18.194], [8.64, 1.06, 15.202], [9.396, 9.184, 21.909], [5.872, 9.788, 15.329], [5.899, 2.464, 23.299], [6.204, 0.681, 17.557], [6.072, 1.314, 19.493], [6.912, 3.15, 16.269], [2.577, 7.008, 19.676], [5.894, 6.463, 21.701], [2.376, 3.879, 12.706], [0.649, 5.046, 22.184], [2.397, 3.93, 21.902], [7.648, 8.852, 23.724], [0.648, 3.608, 23.718], [7.616, 0.089, 20.123], [9.397, 7.708, 23.292], [7.946, 2.425, 19.125], [4.383, 7.944, 19.494], [7.651, 7.729, 19.546], [3.942, 8.068, 15.745], [5.931, 5.572, 17.936], [9.378, 6.536, 19.501], [4.147, 10.298, 22.2], [0.656, 10.462, 20.06], [9.4, 6.46, 21.705], [0.793, 4.234, 18.25], [7.648, 10.3, 22.202], [5.899, 3.934, 21.904], [7.649, 1.166, 23.677], [2.398, 2.461, 23.3], [0.647, 10.298, 22.2], [9.401, 3.93, 21.9], [7.651, 5.046, 22.181], [0.651, 1.164, 23.676], [4.145, 8.85, 23.72], [9.393, 1.101, 19.562], [4.149, 1.164, 23.675], [9.281, 4.864, 18.021], [4.284, 5.368, 20.1], [5.56, 3.134, 18.874], [2.144, 5.889, 14.512], [5.898, 9.188, 21.912], [7.651, 3.609, 23.714], [5.898, 1.216, 21.718], [5.897, 7.706, 23.291], [2.284, 8.006, 17.84], [6.776, 1.192, 15.521], [0.358, 2.433, 19.134], [4.147, 5.046, 22.183], [2.396, 9.184, 21.909], [7.603, 5.206, 20.017], [9.398, 1.21, 21.719], [0.634, 7.795, 19.786], [7.646, 6.411, 23.655], [2.737, 2.975, 18.578], [2.23, 1.291, 19.469], [0.431, 5.164, 20.038], [2.435, 5.452, 18.548], [4.147, 3.607, 23.716], [7.396, 4.058, 18.142], [2.019, 7.441, 15.877], [5.972, 6.696, 19.668], [6.465, 4.972, 15.098], [5.869, 3.503, 12.541], [7.522, 9.332, 17.995], [9.084, 9.441, 15.418], [4.234, 9.572, 17.643], [4.169, 0.507, 19.82], [0.76, 8.962, 15.889], [9.6, 0.037, 17.905], [0.946, 1.074, 15.488], [3.539, 4.528, 16.263], [2.026, 0.206, 17.824], [8.652, 3.233, 13.734], [8.075, 7.174, 16.419]]}, "structure_after_r2SCAN": {"cell_angstrom": [10.5, 10.5, 29.0], "elements": "O Si O Si O O Si Si O Si O Si O O O O Si O O O O Si Si O O O Si O O O O O Si O O O O Si O O O O Si O O Si Si Si O O O Si O O Si O O O O O O Si Si O O O O O Si Si Si Si O Hf O O Hf O O O Hf Hf O O O Hf O Hf O Hf O O Hf O O O O Hf O O O O O Hf Hf O O Hf Hf O O Hf Hf O Hf O O Hf O O O O O O O O Hf O Hf O Hf O O O O O O Hf O O O Hf Hf Hf Ag Ag Ag Ag Sr O O O Sr O O Ag Ag", "tags": "0011100001111100010101111001100101010111011010111111001101100000000000111122222221121211112122221211111121212222222221211112222111221212111121111111111111111", "positions_angstrom": [[10.264, 2.8, 5.554], [2.263, 7.018, 7.098], [4.445, 5.817, 12.416], [6.952, 0.892, 11.775], [4.138, 7.73, 10.654], [3.798, 2.827, 8.343], [10.419, 5.594, 7.594], [8.931, 3.667, 6.062], [3.517, 6.931, 6.095], [4.984, 7.345, 11.984], [4.192, 1.034, 10.084], [3.543, 2.518, 9.92], [7.718, 4.858, 12.351], [6.228, 10.042, 11.12], [2.628, 7.058, 8.679], [5.298, 7.05, 7.919], [6.586, 6.3, 8.511], [6.298, 7.412, 14.759], [7.691, 7.498, 8.576], [8.891, 6.575, 10.724], [1.378, 5.684, 6.915], [1.815, 5.058, 15.106], [5.178, 8.562, 14.566], [9.285, 2.338, 10.025], [0.372, 0.312, 10.985], [4.754, 1.205, 6.402], [3.985, 2.627, 6.739], [6.63, 1.72, 10.35], [0.896, 6.084, 16.108], [5.816, 10.239, 8.372], [1.142, 0.468, 6.184], [4.647, 8.495, 13.034], [9.658, 3.0, 8.624], [2.225, 1.368, 13.36], [2.437, 2.69, 6.19], [0.901, 3.748, 15.485], [10.167, 6.987, 8.37], [7.475, 6.001, 11.285], [4.124, 3.844, 10.735], [6.277, 1.478, 13.121], [7.506, 3.908, 5.276], [1.528, 8.423, 10.676], [5.678, 0.44, 9.844], [3.308, 9.922, 7.494], [0.114, 2.514, 12.31], [5.055, 7.336, 6.332], [0.522, 9.527, 10.04], [9.061, 7.51, 9.421], [6.566, 5.583, 9.965], [8.549, 0.826, 12.014], [9.506, 8.972, 9.894], [3.272, 4.894, 11.736], [1.452, 8.335, 6.59], [1.031, 9.946, 8.59], [2.627, 7.312, 10.245], [2.11, 2.361, 10.665], [5.306, 8.948, 6.108], [2.292, 5.874, 10.916], [6.584, 7.242, 11.852], [5.923, 6.235, 5.466], [10.247, 4.506, 8.776], [1.723, 9.815, 7.169], [6.281, 4.722, 6.038], [6.855, 5.044, 7.527], [4.933, 3.802, 6.11], [8.547, 2.899, 7.445], [9.44, 5.187, 6.372], [0.447, 2.175, 8.039], [0.943, 2.064, 6.469], [4.836, 10.209, 7.066], [1.801, 2.44, 12.309], [9.835, 1.505, 11.295], [9.497, 7.892, 17.298], [0.349, 9.4, 17.742], [0.451, 6.722, 23.152], [0.446, 9.164, 23.214], [9.2, 2.776, 22.791], [2.196, 6.771, 21.194], [3.946, 6.721, 23.151], [2.198, 1.524, 21.21], [2.196, 8.017, 22.783], [3.923, 4.687, 17.665], [8.535, 1.396, 14.955], [9.197, 9.496, 21.401], [5.731, 10.016, 15.022], [5.699, 2.776, 22.792], [5.991, 0.97, 17.16], [5.864, 1.647, 19.055], [6.692, 3.408, 15.88], [2.377, 7.274, 19.168], [5.694, 6.775, 21.193], [2.429, 3.924, 12.716], [0.45, 5.358, 21.676], [2.197, 4.242, 21.394], [7.448, 9.164, 23.216], [0.448, 3.92, 23.21], [7.418, 0.388, 19.62], [9.197, 8.02, 22.784], [7.739, 2.74, 18.685], [4.17, 8.245, 19.006], [7.458, 8.01, 19.033], [3.793, 8.286, 15.391], [5.724, 5.868, 17.438], [9.188, 6.818, 19.016], [3.948, 10.61, 21.692], [0.449, 10.779, 19.57], [9.2, 6.772, 21.197], [0.593, 4.538, 17.694], [7.449, 10.612, 21.694], [5.699, 4.246, 21.397], [7.449, 1.478, 23.169], [2.198, 2.773, 22.792], [0.448, 10.61, 21.693], [9.201, 4.242, 21.392], [7.451, 5.358, 21.673], [0.451, 1.476, 23.168], [3.946, 9.162, 23.212], [9.18, 1.397, 19.058], [3.949, 1.476, 23.167], [9.079, 5.162, 17.506], [4.068, 5.677, 19.581], [5.349, 3.453, 18.418], [1.961, 6.234, 13.976], [5.699, 9.5, 21.404], [7.451, 3.921, 23.207], [5.698, 1.528, 21.21], [5.697, 8.018, 22.783], [2.064, 8.29, 17.361], [6.647, 1.443, 15.218], [0.147, 2.715, 18.535], [3.947, 5.358, 21.675], [2.197, 9.496, 21.401], [7.406, 5.508, 19.522], [9.199, 1.522, 21.211], [0.443, 8.089, 19.343], [7.446, 6.723, 23.147], [2.54, 3.262, 18.035], [2.016, 1.613, 18.978], [0.254, 5.452, 19.513], [2.24, 5.741, 18.003], [3.947, 3.919, 23.208], [7.195, 4.362, 17.696], [1.824, 7.767, 15.386], [5.761, 7.011, 19.156], [6.127, 5.222, 14.745], [5.886, 3.593, 12.368], [7.281, 9.57, 17.453], [8.864, 9.679, 14.872], [4.013, 9.905, 17.191], [3.951, 0.826, 19.345], [0.556, 9.266, 15.416], [9.377, 0.282, 17.438], [0.698, 1.342, 15.225], [3.327, 4.788, 15.726], [1.824, 0.493, 17.367], [8.678, 3.488, 13.812], [7.991, 7.377, 15.942]]}, "run_times": ["melt and quench of 2 cells with the learned potential PET-MAD, 64 runs (157 atoms): 2,708 to 5,599 s each on 4 vCPUs (AMD EPYC, Intel Xeon).", "r²SCAN relaxation, 125 runs (157 atoms): 108 to 845 s each on 16 vCPUs (AMD EPYC, Intel Xeon).", "HSE06 single point, 4 runs (157 atoms): 424 to 968 s each on 16 vCPUs (AMD EPYC, Intel Xeon)."]}